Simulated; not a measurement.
{"formula": "Ca6Ge2N", "space_group": "P2_1/c", "property": "relaxed structure and formation energy", "method": {"name": "r²SCAN", "program": "dft", "known_error": "On alloys and other crystals with few anions or none in our tests, it missed measured formation enthalpies by 0.05 eV per atom and volumes by 1.5% on average. Its competing phases and elements may have used any of our builds. Put on one zero, their energies agreed within 0.13 meV per atom in nine of ten, but about one magnetic run in fifty ended in another state."}, "notes": ["A learned potential took the relaxation's first steps, and DFT finished it. No distortion of lower symmetry was looked for, except any that an order of spins or orbitals brings, so the crystal may be unstable against one.", "A label such as Ca1 counts that element's sites, in the structure's order.", "The formation energy is relative to fcc Ca, diamond Ge and N₂ molecules.", "Our list of phases has no other structure of this formula, so none was compared.", "Its gap is called direct or indirect in the zone of the magnetic cell, which is twice as large as the crystal's primitive cell and folds its bands.", "r²SCAN can choose the wrong magnetic order, or give one to a crystal that really has none."], "structure": {"cell": {"a": 6.815, "b": 7.091, "c": 11.819, "beta": 124.87}, "sites": [["Ca", "4e", 0.159, 0.0199, 0.2377], ["Ca", "4e", 0.2256, 0.7171, 0.0413], ["Ca", "4e", 0.3262, 0.186, 0.0418], ["Ge", "4e", 0.2641, 0.0568, 0.7493], ["N", "2a", 0, 0, 0]], "relaxed_in": "r²SCAN", "before_relaxation": {"source": "a calculated one from the Alexandria database", "space_group": "P2_1/c", "cell": {"a": 6.841, "b": 7.158, "c": 11.873, "beta": 124.77}, "sites": [["Ca", "4e", 0.1582, 0.0197, 0.2379], ["Ca", "4e", 0.2243, 0.7162, 0.0413], ["Ca", "4e", 0.3283, 0.1846, 0.0424], ["Ge", "4e", 0.2658, 0.06, 0.7491], ["N", "2a", 0, 0, 0]]}}, "values": {"formation_energy_eV_per_atom": -0.786, "energy_above_hull_meV_per_atom": 0, "cohesive_energy_eV_per_atom": 3.57, "band_gap_eV": 0.86, "gap_is_direct": false, "least_direct_gap_eV": 0.95, "density_g_per_cm3": 2.83, "volume_Å3_per_atom": 26.03, "magnetic_order": "antiferromagnetic", "kind_of_order_is_decided_in_this_method": true, "net_moment_μB_per_formula_unit": 0.0, "dimensions_of_bonding": 3, "is_polar": false, "nearest_neighbours_Å": {"Ca–N": 2.37, "Ca–Ge": 3.0}, "neighbours": {"Ca1": "1 N at 2.37 Å and 2 Ge at 3.02 and 3.07 Å", "Ca2": "1 N at 2.40 Å and 3 Ge (1 at 3.02, 1 at 3.31 and 1 at 3.33 Å)", "Ca3": "1 N at 2.38 Å, 3 Ge (1 at 3.00, 1 at 3.27 and 1 at 3.36 Å) and 4 Ca (1 at 3.33, 1 at 3.37 and 2 at 3.39 Å)", "Ge": "8 Ca at 3.00 to 3.36 Å [1 more Ca at 3.88 Å]", "N": "6 Ca (2 at 2.37, 2 at 2.38 and 2 at 2.40 Å) [NCa₆ octahedron]"}, "lowest_mixture_of_other_formulas": [{"formula": "Ca2Ge", "space_group": "Pnma", "share_of_atoms": 0.667, "formation_energy_eV_per_atom": -0.723, "structure_is_from": "the Materials Project"}, {"formula": "Ca2N", "space_group": "R-3m", "share_of_atoms": 0.333, "formation_energy_eV_per_atom": -0.897, "structure_is_from": "the Materials Project"}], "energy_above_that_mixture_meV_per_atom": -5}, "notes_on_the_results": {"notes": ["The hull is built from a list of measured and predicted phases of these elements, in the same method. Most of those were relaxed by a learned potential and then loosely by DFT, which in a few left the potential's cell as it was. Unlike the crystal, the competing phases and elements weren't searched for opposed orders of spins that no one atom holds, which could lower some of them.", "The relaxed crystal is itself among the listed phases, one from Alexandria.", "Each spin is spread over several atoms or lies between them. The spin density's absolute value adds up to 0.97 μB per formula unit, and the moments within atomic spheres, without their signs, to 0.13. The state that counts as parallel spins has a net moment of 1.00 μB per formula unit.", "Another opposed order of its spins, which wasn't relaxed, may lie as low, and would have somewhat different moments and bands."]}, "run_times": {"relaxation_and_ground_state": ["The learned potential PET-MAD, first guess at the structure, which DFT may not use (18 atoms): 12 s on 4 vCPUs (Intel Xeon).", "r²SCAN single point, 6 runs (18 atoms, 24 k-points): from 8 s (light settings) to 35 s (spin-polarised, light settings) on 4 vCPUs (AMD EPYC), summing to 2.2 min.", "r²SCAN single point, 11 runs: from 9 s (18 atoms, 32 k-points, spin-polarised, light settings) to 25 s (18 atoms, 90 k-points, spin-polarised) on 16 vCPUs (AMD EPYC), summing to 3.0 min.", "r²SCAN relaxation, 3 runs (18 atoms): from 11 s (36 k-points, 5 steps) to 17 s (36 k-points, spin-polarised, 5 steps) on 16 vCPUs (AMD EPYC), summing to 40 s.", "r²SCAN single point, 31 runs (spin-polarised): from 16 s (18 atoms, 18 k-points, light settings) to 3.5 min (36 atoms, 48 k-points) on 4 vCPUs, summing to 36 min.", "r²SCAN single point, 3 runs (36 atoms, spin-polarised): from 70 s (120 k-points) to 3.0 min (48 k-points) on 16 vCPUs (Intel Xeon), summing to 6.7 min.", "r²SCAN single point with band energies, 2 runs (36 atoms, 48 k-points, spin-polarised): 5.2 min (bands at 72 k-points) and 5.8 min (bands at 35 k-points) on 16 vCPUs (Intel Xeon).", "Together these used 8.2 vCPU-hours."]}}